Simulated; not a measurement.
{"formula": "Ti2Fe12P7", "space_group": "P-6", "property": "altermagnetism and spin splitting", "method": {"name": "r²SCAN", "program": "dft", "known_error": "Its classing of a given order agreed with a second analysis for all 137 antiferromagnets in our tests, so it is as sure as the calculated order and structure."}, "notes": ["The remaining notes are on the crystal's structure and ground state.", "r²SCAN puts the magnetic metals Cr, Fe and Co too low in energy beside many of their compounds, so one that has been made can seem unstable, most of all where that element is among its competing phases.", "r²SCAN can give a metal moments that are too large, or that the real one lacks, and can choose the wrong order."], "caution": "The crystal's structure or ground state is in some doubt; see the notes after the results.", "values": {"is_altermagnet": false, "largest_spin_moment_within_a_sphere_μB": 2.38}, "structure": {"cell": {"a": 8.804, "c": 3.567}, "sites": [["Ti", "1a", 0, 0, 0], ["Ti", "1d", "1/3", "2/3", 0.5], ["Fe", "3j", 0.0962, 0.3938, 0], ["Fe", "3j", 0.3834, 0.2115, 0], ["Fe", "3k", 0.0531, 0.7697, 0.5], ["Fe", "3k", 0.5428, 0.115, 0.5], ["P", "1e", "2/3", "1/3", 0], ["P", "3j", 0.0882, 0.6339, 0], ["P", "3k", 0.2528, 0.0426, 0.5]], "relaxed_in": "r²SCAN", "starting_structure": "a guess, made by putting other elements into another crystal's structure, and relaxing or resizing it with learned potentials"}, "ground_state": {"method": "r²SCAN", "program": "dft", "energy_above_hull_meV_per_atom": 41, "magnetic_order": "antiferromagnetic", "kind_of_order_is_decided_in_this_method": false}, "notes_on_the_results": {"notes": ["In the calculated order, spins are parallel out to 2.58 Å, and opposed in all of the Fe3–Fe4 pairs at 2.61 Å and in all of the Fe2–Fe4 pairs at 2.65 Å. That leaves out the Fe atoms with smaller moments. An element's sites are numbered as they come in the structure. The real crystal's pattern can be another.", "It isn't an altermagnet, since a translation takes one spin's atoms to the other's, which makes the two spins' bands the same at every k-point. None of the orders that were searched is one.", "The remaining notes are on the crystal's structure and ground state.", "The magnetic order is undecided, since the lowest states are too close to rank with confidence.", "In its magnetic order, a distortion strains the crystal by up to 0.8% and shifts atoms by up to 0.07 Å, which is averaged out in the structure that is given."]}}